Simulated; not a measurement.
{"formula": "Li2PbSiSe4", "space_group": "Cm", "property": "effective masses", "method": {"name": "r²SCAN without spin–orbit coupling or phonons, as the bare bands' conductivity masses, averaged over each edge's carriers at 300 K", "program": "The DFT code and BoltzTraP2 26.3.1", "known_error": "Without spin–orbit coupling, masses in compounds of Tl, Pb, Bi, Po or At can be far off, and in our tests on two lead chalcogenides were about four times the measured ones or more."}, "notes": ["A carrier's mass is the harmonic mean over directions.", "The distance to the next band is the least at one k-point, among the states within 0.1 eV of the edge.", "Spin–orbit coupling on its heavy atoms can change the masses markedly.", "Coordinates of k are in the reciprocal axes of the conventional cell.", "The remaining notes are on the crystal's structure and ground state.", "The gap in r²SCAN is typically 20 to 30% too narrow, by our tests.", "With spin–orbit coupling a gap in r²SCAN is usually too narrow, so it needn't be nearer the real one than the gap without."], "caution": "Some of these results are doubtful; see the notes after them.", "structure": {"cell": {"a": 8.153, "b": 9.628, "c": 6.296, "beta": 129.84}, "sites": [["Li", "4b", 0, 0.2497, 0], ["Pb", "2a", 0.0249, 0, 0.5332], ["Si", "2a", 0.4956, 0, 0.4906], ["Se", "2a", 0.1455, 0, 0.098], ["Se", "2a", 0.5162, 0, 0.8688], ["Se", "4b", 0.1593, 0.3061, 0.4999]], "relaxed_in": "r²SCAN", "starting_structure": "a calculated one from the Open Quantum Materials Database"}, "values": {"electron_mass_mₑ": 0.38, "electron_masses_by_direction_mₑ": {"at 7° from c": 0.17, "along b": 0.99, "at 7° from the normal to the bc plane": 1.2}, "electron_density_of_states_mass_mₑ": 1.1, "effective_density_of_conduction_states_at_300_K_per_cm3": 3e+19, "conduction_bottom_at": "near k = (0.64, 0, −0.55)", "distance_to_the_next_conduction_band_eV": 0.51, "hole_mass_mₑ": 0.67, "hole_masses_by_direction_mₑ": {"along b": 0.55, "at 11° from the normal to the ab plane": 0.58, "at 11° from a": 1.1}, "hole_density_of_states_mass_mₑ": 0.83, "effective_density_of_valence_states_at_300_K_per_cm3": 1.9e+19, "valence_top_at": "zone-boundary point k = (1, 0, −0.5)", "distance_to_the_next_valence_band_eV": 0.19}, "ground_state": {"method": "r²SCAN", "program": "dft", "energy_above_hull_meV_per_atom": 6, "magnetic_order": "none"}, "notes_on_the_results": {"notes": ["A check of the slopes at some points suggests that the interpolation makes the holes about 10% too light."]}, "run_times": {"this_property": ["r²SCAN single point with band energies (8 atoms, 60 k-points, bands at 88 k-points): 13 s on 4 vCPUs (AMD EPYC).", "r²SCAN single point with band energies, 4 runs (8 atoms, 60 k-points): from 10 s (bands at 260 k-points) to 23 s (bands at 320 k-points) on 16 vCPUs (Intel Xeon), summing to 77 s.", "BoltzTraP2, band interpolation and Boltzmann transport (8 atoms, 5 bands, 604 irreducible k-points): 7 s on 4 vCPUs (Intel Xeon).", "Together these used 22 vCPU-minutes."]}}